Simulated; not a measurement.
{"formula": "NdMnO3", "space_group": "Pnma", "property": "electronic permittivity and Born charges", "method": {"name": "HSE06 perturbation theory, with the ions held, on the structure from r²SCAN+U (U = 1.7 eV on Mn), in its magnetic order", "program": "our DFT code", "known_error": "In our tests of HSE06 on 15 magnetic insulators, beside four in which it gave no value or didn't finish, the electronic permittivity was typically 6% from the measured one, and no crystal's mean error was much over 10%, except in two compounds of Eu, whose values were 20 and 51% too high, but no tested crystal had 4f in the core."}, "notes": ["The indices and the reflectance, at normal incidence, hold well below the gap and above the vibrations, and the polarisability is by Clausius and Mossotti's relation. A single permittivity is a mean over directions, and the single index and the reflectance follow from the mean electronic permittivity. The principal indices are listed lowest first, and the birefringence is their spread.", "Tensors have x along a and y in the plane of a and b, and a Born tensor is that of the atom at its site's listed position, with a row for each direction of the field. An element's sites are numbered in the structure's order.", "The structure's stability wasn't tested in HSE06.", "The remaining notes are on the crystal's structure and ground state.", "Nd is calculated as trivalent, with its 4f electrons held in the core, so their moment and levels are left out. Its PAW file is pslibrary's, regenerated with an added f projector that was set by agreement with VASP.", "In our tests on oxides, the gap in r²SCAN with a U missed measured ones by 0.5 eV on average, and was about as often too wide as too narrow.", "r²SCAN+U can choose the wrong magnetic order, or give one to a crystal that really has none."], "caution": "Some of these results are doubtful; see the notes after them.", "values": {"electronic_permittivity": 5.2, "refractive_index": 2.28, "principal_refractive_indices": [2.241, 2.264, 2.334], "birefringence": 0.093, "reflectance_below_the_gap": 0.152, "electronic_polarisability_Å3_per_formula_unit": 8.41, "electronic_permittivity_tensor": [[5.02, 0, 0], [0, 5.12, 0], [0, 0, 5.45]], "born_charges_e": [{"site": "Nd", "mean": 3.99, "tensor": [[3.83, 0, -0.22], [0, 3.88, 0], [0.65, 0, 4.27]]}, {"site": "Mn", "mean": 3.45, "tensor": [[3.14, -0.31, -0.3], [-0.27, 3.65, -0.16], [-0.14, 0.28, 3.58]]}, {"site": "O1", "mean": -2.44, "tensor": [[-1.86, 0, -0.06], [0, -3.36, 0], [-0.09, 0, -2.1]]}, {"site": "O2", "mean": -2.5, "tensor": [[-2.55, 0.01, 0.58], [0.02, -2.08, 0.03], [0.34, 0.09, -2.87]]}]}, "structure": {"cell": {"a": 5.852, "b": 7.594, "c": 5.436}, "sites": [["Nd", "4c", 0.071, 0.25, 0.4854], ["Mn", "4a", 0, 0, 0], ["O", "4c", 0.4769, 0.25, 0.5907], ["O", "8d", 0.1838, 0.5456, 0.7145]], "relaxed_in": "r²SCAN+U (U = 1.7 eV on Mn)", "starting_structure": "a measured one from the Crystallography Open Database"}, "ground_state": {"method": "r²SCAN+U", "program": "our DFT code", "energy_above_hull_meV_per_atom": 0, "magnetic_order_without_4f_moments": "ferromagnetic"}, "notes_on_the_results": {"notes": ["Where the gap without exact exchange is narrow or closed, as it is here, HSE06's electronic permittivity can be far off.", "The remaining notes are on the crystal's structure and ground state.", "The gap depends on the magnetic order: on the k-points of the final runs in r²SCAN+U, an order with opposed spins at +5.6 meV per Mn has a gap about 1.1 eV wider than the given order's."]}, "run_times": {"this_property": ["Our DFT code, HSE06 single point (20 atoms, 36 k-points, spin-polarised): 5.0 min on 16 vCPUs (Intel Xeon).", "Our DFT code, HSE06 DFPT permittivity and Born charges with their ground state (20 atoms, 36 k-points, 144-point k-mesh for the field's response in a reduced basis, 12-point k-mesh for the exact exchange in that response, spin-polarised): 67 min on 32 vCPUs (AMD EPYC).", "Together these used 37 vCPU-hours."]}}